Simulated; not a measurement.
{"formula": "Cs2CrH5", "space_group": "P4/mmm", "property": "magnetic ordering temperature, exchange couplings and magnons", "method": {"name": "r²SCAN linear response, with a classical Monte Carlo", "program": "The DFT code and UppASD 6.0.2"}, "notes": ["The spins are turned slightly, with all the electrons free to relax, and the energy is mapped on E = −Σ J e·e over pairs of unit vectors, so a positive J favours parallel spins.", "The magnons are from linear spin-wave theory without anisotropy.", "The Curie–Weiss temperature is much rougher than an ordering temperature, and can have the wrong sign where couplings compete.", "A coupling's neighbours are the number of such pairs that an atom of its first site has, on average.", "With the same couplings, quantum spins S would have mean-field and Curie–Weiss temperatures (S + 1)/S times as large as these classical ones.", "The remaining notes are on the crystal's structure and ground state.", "r²SCAN can choose the wrong magnetic order, or give one to a crystal that really has none."], "caution": "The crystal's structure or ground state is in some doubt; see the notes after the results.", "values": {"neel_temperature_K": 36, "mean_field_temperature_K": 160, "curie_weiss_temperature_K": -172, "model_keeps_the_order": true, "magnon_bandwidth_meV": 26, "fastest_magnon_speed_km_per_s": 15, "slowest_magnon_speed_km_per_s": 3.4, "mean_spins_with_what_they_induce_μB": {"Cr": 3.05}, "chief_couplings": [{"pair": "Cr–Cr", "distance_Å": 3.78, "neighbours": 2, "spins": "opposed", "J_meV": -20.8}, {"pair": "Cr–Cr", "distance_Å": 7.55, "neighbours": 2, "spins": "parallel", "J_meV": -0.8}, {"pair": "Cr–Cr", "distance_Å": 7.65, "neighbours": 8, "spins": "opposed", "J_meV": -0.17}]}, "structure": {"cell": {"a": 6.651, "c": 3.775}, "sites": [["Cs", "2e", 0, 0.5, 0.5], ["Cr", "1a", 0, 0, 0], ["H", "1b", 0, 0, 0.5], ["H", "4j", 0.185, 0.185, 0]], "relaxed_in": "r²SCAN", "starting_structure": "a calculated one, made by putting other elements into a structure from the Materials Project or the Crystallography Open Database and relaxing it with the learned potential PET-OMat"}, "ground_state": {"method": "r²SCAN", "program": "dft", "energy_above_hull_meV_per_atom": 10, "magnetic_order": "antiferromagnetic"}, "notes_on_the_results": {"notes": ["In this calculation it is an insulator.", "All of one atom's couplings add up to: Cr +41.3 meV. In such a sum each counts as positive where it favours this order. The model fades them out between 7 and 14 Å, and each sum is of the faded ones, though the chief couplings are given whole. In the model, parallel spins lie 43 meV per spin above this order, with the structure held.", "In the model this order is stable against every small turn, so no spiral, canting or other order lies lower.", "The response is on a k-mesh of 54 points, with a smearing of 0.05 eV.", "For Cr, Mn, Fe and Ni, r²SCAN's couplings are usually too strong (judging by Alaei et al., arXiv:2504.15764). Classical spins order too low, which partly hides that in the temperature.", "The remaining notes are on the crystal's structure and ground state.", "Without a U, the gap in r²SCAN of a compound with moments on an open d shell can be several times too narrow."]}, "run_times": {"this_property": ["r²SCAN single point (16 atoms, 48 k-points, spin-polarised, light settings): 11 s on 4 vCPUs (Intel Xeon).", "r²SCAN single point with exchange couplings (16 atoms, 54 k-points, spin-polarised): 80 s on 16 vCPUs (Intel Xeon).", "UppASD, classical Heisenberg Monte Carlo temperature scan with the model's ground state and spin waves (2 spins and 66 couplings per cell, supercells of some thousands of spins): 2.4 min on 2 vCPUs (AMD EPYC).", "Together these used 27 vCPU-minutes."]}}